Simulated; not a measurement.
{"formula": "Li4TaNb3O12", "space_group": "R3", "property": "point defect", "of": {"defect": "N on O's site", "site": ["O", "9b", 0.0108, 0.3799, 0.9732]}, "method": {"name": "HSE06 supercell at one k-point, with the atoms relaxed from where r²SCAN left them after a search in PBEsol, and corrected for its size, with r²SCAN's changes of energy in a larger supercell of 220 atoms", "program": "VASP 6.6.1, with our DFT code for the band gap and the permittivities, and pydefect 0.10.1 for the correction", "known_error": "Only two deep acceptors' levels were checked, which were 0.06 and 0.13 eV deeper than measured; those tests had no larger supercell and no relaxation in the hybrid."}, "notes": ["In such a compound of Nb and Ta, HSE06's gap may be too wide as well as too narrow, and the levels' depths err with it.", "The remaining notes are on the crystal's structure and ground state.", "In a wide-gap oxide of Ti, V, Nb, Ta, Mo or W, the gap in r²SCAN is typically 0 to 15% below the measured edge of absorption, by our tests."], "caution": "Some of these results are doubtful; see the notes after them.", "structure": {"cell": {"a": 5.137, "c": 27.725}, "sites": [["Li", "3a", 0, 0, 0], ["Li", "3a", 0, 0, 0.248], ["Li", "3a", 0, 0, 0.4984], ["Li", "3a", 0, 0, 0.7486], ["Ta", "3a", 0, 0, 0.3573], ["Nb", "3a", 0, 0, 0.1076], ["Nb", "3a", 0, 0, 0.6077], ["Nb", "3a", 0, 0, 0.8577], ["O", "9b", 0.0099, 0.3783, 0.4732], ["O", "9b", 0.0105, 0.6318, 0.723], ["O", "9b", 0.0101, 0.6316, 0.2232], ["O", "9b", 0.0108, 0.3799, 0.9732]], "relaxed_in": "r²SCAN", "starting_structure": "an ordered model of a disordered alloy, made by putting other elements into a structure from the Materials Project or the Crystallography Open Database and relaxing it with the learned potential PET-OMat"}, "values": {"host_band_gap_eV": 5.1, "stable_charges": null, "transition_levels": [{"charges": "+3/+2", "above_valence_band_eV": 2.07, "below_conduction_band_eV": 3.03}, {"charges": "+2/-1", "above_valence_band_eV": null, "below_conduction_band_eV": null}]}, "ground_state": {"method": "r²SCAN", "program": "our DFT code", "energy_above_hull_meV_per_atom": 1, "magnetic_order": "none"}, "notes_on_the_results": {"notes": ["Charges from +3 to −1 were calculated, in a supercell of 80 atoms whose images lie 10.3 Å apart. There, at one mean-value k-point, away from Γ, VASP relaxed 134 defect structures with PBEsol, and then, with r²SCAN, the best at each charge that the defect held. A relaxation stops, often at its first step in the second functional, once it is predicted to gain under 4 meV more in the first or 8 meV in the second, and that gain is counted. One that runs out of steps may have up to 50 meV left. The size correction (after Kumagai and Oba) uses a static permittivity of 26 to 41 by axis. Each of three sites of O had its own search through the charges. The numbers here are for the site O4, on which the defect costs least in r²SCAN, to within 0.05 eV, at a charge of +2. Of the four sites that O has, only three were calculated.", "VASP then relaxed the perfect cell and five of the defect's structures in HSE06, on the same lattice. The perfect cell's atoms moved by up to 0.02 Å, which gained 0.14 eV, and the defect's structures were given the same moves beforehand. The valence-band top is the perfect cell's highest level, moved by r²SCAN's step from its k-point to the true top. The gap of 5.10 eV is HSE06's by our DFT code on r²SCAN's structure, plus the 0.07 eV by which relaxing widened it at the cell's k-point. These values leave out spin–orbit coupling, which narrows the ground state's gap by 0.05 eV.", "The study in r²SCAN has these doubts. The closed shell at a charge of +1 came out unstable beside a stable open one, from whose structure it wasn't started. So a lower form or spin of it may have been missed, and its energy and levels aren't settled. The hybrid started only from its structures, so a level beside a charge of +1 isn't settled here either.", "With r²SCAN, VASP also relaxed the states that are stable or nearly so in a larger supercell, of 220 atoms whose images lie 13.6 Å apart, and corrected them likewise. That changed their energies by +0.14 eV at +3, +0.09 eV at +2, +0.03 eV at +1, +0.01 eV at 0 and 0.00 eV at −1. HSE06 wasn't run in that cell, and its energies at those charges are given the same changes.", "As the Fermi level rises through the gap, the defect's charge seems to go from +3 to +2, then −1. (+3/+2) lies 2.07 eV above the valence-band top and 3.03 eV below the conduction-band bottom. (+2/−1) isn't settled, and came out 2.22 eV above the valence-band top and 2.88 eV below the conduction-band bottom. It takes more than one electron at once (negative U), and there the charge +1 lies 0.41 eV higher and 0 lies 0.32 eV higher.", "Counting from the valence-band top, the study from r²SCAN's energies, in HSE06's gap of 5.03 eV on r²SCAN's structure, has (+3/+2) at 1.86 eV; (+2/−1) at 2.16 eV. Not all of that study's levels are settled.", "At a charge of −1, it has 1 Nb at 1.82 Å, 1 Ta at 2.01 Å and 2 Li at 2.07 to 2.23 Å, where O had 1 Nb at 1.87 Å, 2 Li at 2.08 to 2.27 Å and 1 Ta at 2.11 Å. At a charge of +2, with one unpaired electron and 85% of the atoms' spin on one N and one O, it has 1 O at 1.35 Å and 2 Li at 2.17 to 2.26 Å, where O had 1 Nb at 1.87 Å, 2 Li at 2.08 to 2.27 Å and 1 Ta at 2.11 Å (of which 1 Ta is now 2.46 Å away and 1 Nb is now 2.21 Å away), and lies 0.6 Å off the site, and one O atom has moved 1.1 Å towards the defect's site. At a charge of +3, it has 2 O at 1.44 Å and 1 Li at 2.14 Å, where O had 1 Nb at 1.87 Å, 2 Li at 2.08 to 2.27 Å and 1 Ta at 2.11 Å (of which 1 Li is now 2.52 Å away, 1 Ta is now 3.61 Å away and 1 Nb is now 2.19 Å away), and lies 1.5 Å off the site, and one O atom has moved 0.7 Å towards the defect's site.", "The defect's own relaxation in HSE06 gained 0.02 eV at +3, 0.02 eV at +2, 0.01 eV at +1, 0.01 eV at 0 and 0.01 eV at −1.", "The following capture's numbers are only for information, and aren't settled, since one of its two states isn't counted as stable. At a charge of 0 the defect can capture an electron from the conduction-band bottom, which frees 3.20 eV. The atoms then move, by 2.3 amu^½ Å in mass-weighted distance, and give 1.26 eV to phonons, so the emission peaks at 1.95 eV. Of that relaxation, 0.38 eV is the correction for the cell's size, mostly for the ions' polarisation beyond it. The motion and its forces are only those within the cell. By the forces that set off that motion, the phonons' mean energy is 66 meV, and so the Huang–Rhys factor is 19. That makes the band 0.68 eV wide at half its height in the cold, and 0.73 eV at 300 K. The two states' parabolas cross 0.76 eV up, which is the classical barrier to capture without light. Any error in HSE06's gap passes into these energies. This capture is at the level (0/−1), 1.90 eV above the valence-band top and 3.20 eV below the conduction-band bottom. That isn't among the levels above, since the state at a charge of 0 misses being stable by 0.32 eV where it comes nearest. In that state, with one unpaired electron and 73% of the atoms' spin on one N, it has 1 Nb at 1.98 Å, 2 Li at 2.09 to 2.33 Å and 1 Ta at 2.11 Å, where O had 1 Nb at 1.87 Å, 2 Li at 2.08 to 2.27 Å and 1 Ta at 2.11 Å.", "The levels on the other sites are only for information, and are from r²SCAN's energies in the first supercell, counted from HSE06's valence-band top. On O1 it costs 0.01 eV less in mid-gap, and has (+3/−1) at 2.14 eV. On O2 it costs 0.15 eV more in mid-gap, and has (+3/+2) at 1.82 eV; (+2/−1) at 2.18 eV.", "No charge more positive than +3 was calculated, though it may reach one, so a level may be missing. Only the nearest neighbours are listed, so longer bonds may be left out. An element's sites are numbered in the order in which the structure lists them."]}, "run_times": {"this_property": ["Our DFT code, r²SCAN single point (20 atoms, 49 k-points): 5 s on 4 vCPUs (AMD EPYC 9R45).", "Our DFT code, HSE06 single point with band energies (20 atoms, 32 k-points, bands at 6 k-points): 65 s on 16 vCPUs (AMD EPYC).", "Our DFT code, r²SCAN single point with band energies (20 atoms, 108 k-points, bands at 4 k-points): 17 s on 4 vCPUs (AMD EPYC).", "Our DFT code, r²SCAN DFPT Γ-point phonons, permittivity and Born charges with their ground state (20 atoms, 49 k-points, further k-points of its own for the field's response): 37 s on 16 vCPUs (AMD EPYC).", "pydefect, finite-size charge corrections, 145 runs: 2 to 4 s each on 4 vCPUs, summing to 5.2 min.", "Its runs, timed or not, include those on the perfect crystal, and the semilocal search for the defect's structures."]}}